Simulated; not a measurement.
{"material": "amorphous Mg₂Nb₂O₇ on GaN", "family": "amorphous insulators on GaN and silicon carbide", "design": {"channel": "GaN", "host": "Mg", "guest": "Nb", "share": 0.5, "nitrogen": 0}, "what": "band alignment of amorphous Mg₂Nb₂O₇ on GaN(0001)", "method": "The line-up is the mean of 10 stacks in r²SCAN, and the insulator's edges are the median of 6 vibrating cells in dielectric-dependent PBE0. All were quenched with the learned potential PET-MAD. The channel's edges are HSE06's, with spin–orbit coupling. The code is our DFT code, but for the channel's lattice and spin–orbit shift and the permittivity, which are VASP's. The interfaces are abrupt, with no interlayer. A stack has a gap if r²SCAN gives it over 0.3 eV at its one k-point. The others are averaged in, and the barriers are unsound if they are the majority. The optical permittivity is from r²SCAN in VASP.", "check_against_measurements": {"summary": "Barriers for holes were compared with 18 photoemission values from three groups, mostly of simple oxides on GaN. A change of insulator within one group's values was 0.63 eV off, against 1.03 eV for predicting no change, but among the metal oxides alone it was hardly better than predicting no change. Barriers for electrons failed the same check (1.6 eV off, no better than no change), and oxynitrides, the interface's own dipole and the other properties are unchecked.", "properties": {"barrier for holes": {"bar": "missed, with an error in a change of 0.63 eV, where 0.5 was allowed and predicting no change gives 1.03", "least_change_taken_as_resolved": "0.65 eV"}}, "failed": {"barrier for electrons": "an error in a change of 1.63 eV, against a bar of 0.50 and 1.60 for predicting no change"}}, "known_limit": "Against 12 measured cases on GaN and SiC, ten of this method's conduction edges were within about 0.8 eV, as often high as low. MgO's was about 3 eV too low, and that of an oxide of Al and Ti 1.5 eV too high. So a change in the barrier for electrons between insulators was no better than predicting none.", "caveats": ["By our own rule, a cell is partly crystallised if its cations' strongest Bragg peak is over half a perfect crystal's. Glassy ones have 0.15 to 0.4 of it, and some lie between.", "The hybrid's gaps of these glasses can miss those of real films by about 2 eV either way. Silica's is 9.9 eV against a measured 8.9 (Afanas'ev and Stesmans, 2000), and MgO's barriers on GaN are 2.3 eV for holes and 0.1 for electrons, against a measured 1.2 and 2.8 (Supardan and colleagues, 2019)."], "against_photoemission": "This very pair wasn't compared. In the check's MgO on GaN, the insulator's conduction edge over the channel's valence edge is 2.91 eV below one group's measured value, and the barrier for holes is 1.12 eV above one group's measured value. This design may miss by another amount.", "percent_of_stacks_with_a_gap": 100.0, "channel_gap_ev": 3.154, "values": {"electron_barrier_ev": 1.04, "hole_barrier_ev": 1.486, "insulator_gap_ev": 5.68}, "standard_errors_of_sampling": {"electron_barrier_ev": 0.152, "hole_barrier_ev": 0.111, "insulator_gap_ev": 0.116}, "partly_crystallised_but_counted_with_the_rest": {"stacks": "0 of 10", "cells_of_the_glass": "0 of 6"}, "definitions": "The barrier for holes is the channel's valence edge less the insulator's, and that for electrons is the insulator's conduction edge less the channel's. By our own rule, the glass's valence edge passes over one filled level for every 20 anions, which in oxides usually puts it 0.2 to 0.7 eV under the highest, and with nitrogen can put it further. Its conduction edge passes over up to as many empty levels that are spread over fewer than ten atoms.", "run_times": ["r²SCAN and HSE06 on the channel's crystal in our DFT code (4 atoms): 11 s on 16 vCPUs (Intel Xeon).", "melt, quench and vibrations of the glass with PET-MAD, 6 runs (110 atoms): 2,274 to 3,875 s each on 4 vCPUs (AMD EPYC).", "r²SCAN relaxation of the glass in our DFT code, 6 runs (110 atoms): 249 to 923 s each on 16 vCPUs (AMD EPYC, Intel Xeon).", "levels of the glass in our DFT code, once with HSE06 and twice with dielectric-dependent PBE0, 6 runs (110 atoms): 264 to 522 s each on 16 vCPUs (AMD EPYC, Intel Xeon).", "melt and quench of the insulator on the channel with PET-MAD, 10 runs (287 atoms): 657 to 1,606 s each on 16 vCPUs (AMD EPYC, Intel Xeon).", "r²SCAN relaxation of the stack in our DFT code, 10 runs (377 atoms): 458 to 777 s each on 16 vCPUs (AMD EPYC, Intel Xeon)."]}